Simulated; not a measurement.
{"formula": "CsGdZnTe3", "space_group": "Cmcm", "property": "relaxed structure and formation energy", "method": {"name": "r²SCAN+rVV10", "program": "dft", "known_error": "On compounds with a large volume per atom in our tests, it missed measured formation enthalpies by 0.06 eV per atom and volumes by 1.7% on average. Its competing phases and elements may have used any of our builds. Put on one zero, their energies agreed within 0.13 meV per atom in nine of ten, but about one magnetic run in fifty ended in another state."}, "notes": ["A learned potential took the relaxation's first steps, and DFT finished it. No distortion of lower symmetry was looked for, except any that an order of spins or orbitals brings, so the crystal may be unstable against one.", "The values with spin–orbit coupling rest on a further run, with no atom moved and the spins started along c. All the others leave it out.", "The hull is built from a list of measured and predicted phases of these elements, in the same method. Most of those were relaxed by a learned potential and then loosely by DFT, which in a few left the potential's cell as it was.", "A label such as Te1 counts that element's sites, in the structure's order.", "The formation energy is relative to bcc Cs, ferromagnetic hcp Gd, hcp Zn and trigonal Te.", "Our list of phases has no other structure of this formula, so none was compared.", "Its gap is called direct or indirect in the zone of the magnetic cell, which is twice as large as the crystal's primitive cell and folds its bands.", "The gap in r²SCAN+rVV10 is typically 20 to 30% too narrow, by our tests.", "With spin–orbit coupling a gap in r²SCAN+rVV10 is usually too narrow, so it needn't be nearer the real one than the gap without.", "r²SCAN+rVV10 can choose the wrong magnetic order, or give one to a crystal that really has none."], "caution": "Some of these results are doubtful; see the notes after them.", "structure": {"cell": {"a": 4.413, "b": 16.711, "c": 11.714}, "sites": [["Cs", "4c", 0, 0.2563, 0.25], ["Gd", "4a", 0, 0, 0], ["Zn", "4c", 0, 0.5403, 0.25], ["Te", "4c", 0, 0.9419, 0.25], ["Te", "8f", 0, 0.376, 0.5592]], "relaxed_in": "r²SCAN+rVV10", "before_relaxation": {"source": "a measured one from the Crystallography Open Database", "space_group": "Cmcm", "cell": {"a": 4.416, "b": 16.715, "c": 11.699}, "sites": [["Cs", "4c", 0, 0.2562, 0.25], ["Gd", "4a", 0, 0, 0], ["Zn", "4c", 0, 0.54, 0.25], ["Te", "4c", 0, 0.9411, 0.25], ["Te", "8f", 0, 0.3762, 0.5584]]}}, "values": {"formation_energy_eV_per_atom": -1.296, "energy_above_hull_meV_per_atom": 0, "cohesive_energy_eV_per_atom": 3.67, "band_gap_eV": 1.79, "gap_is_direct": true, "least_direct_gap_eV": 1.79, "density_g_per_cm3": 5.68, "volume_Å3_per_atom": 36.0, "magnetic_order": "antiferromagnetic", "kind_of_order_is_decided_in_this_method": true, "net_moment_μB_per_formula_unit": 0.0, "formation_energy_with_spin_orbit_eV_per_atom": -1.289, "band_gap_with_spin_orbit_eV": 1.54, "dimensions_of_bonding": 3, "is_polar": false, "nearest_neighbours_Å": {"Zn–Te": 2.64, "Gd–Te": 3.09, "Cs–Te": 3.81}, "neighbours": {"Cs": "8 Te (2 at 3.81, 4 at 3.84 and 2 at 4.14 Å)", "Gd": "6 Te (2 at 3.09 and 4 at 3.11 Å) [GdTe₆ octahedron]", "Zn": "4 Te (2 at 2.64 and 2 at 2.75 Å) [ZnTe₄ tetrahedron, angles 107 to 116°]", "Te1": "2 Zn at 2.75 Å (107° apart), 2 Gd at 3.09 Å and 2 Cs at 3.81 Å", "Te2": "1 Zn at 2.64 Å, 2 Gd at 3.11 Å and 3 Cs (2 at 3.84 and 1 at 4.14 Å)"}, "shortest_distances_of_other_pairs_Å": {"Gd–Zn": 3.73}, "lowest_mixture_of_other_formulas": [{"formula": "CsGdTe2", "space_group": "P6_3/mmc", "share_of_atoms": 0.667, "formation_energy_eV_per_atom": -1.647, "structure_is_by_analogy": true}, {"formula": "ZnTe", "space_group": "F-43m", "share_of_atoms": 0.333, "formation_energy_eV_per_atom": -0.534, "structure_is_from": "the Materials Project"}], "energy_above_that_mixture_meV_per_atom": -20}, "measured": ["Measured at 153 K: a = 4.416 Å, b = 16.715 Å and c = 11.699 Å (Yao et al., Inorganic Chemistry, 2004; COD 4312032). The relaxed volume is the same. In the measured cell, the relaxed fractional coordinates put every atom within 0.02 Å of its measured place.", "The measured optical gap is 2.13 eV, at an unstated temperature, by optical absorption, on a single crystal, taken here to be of the form with space group Cmcm (Yao et al., Inorganic Chemistry, 2004).", "Measured: band gap 2.12 eV (orthorhombic, approximate).", "Measured: density 5.679 g/cm³ (orthorhombic, 153 K, calculated from X-ray cell).", "Measured: volume 35.98 Å³/atom (153 K, diffraction)."], "notes_on_the_results": {"notes": ["Through its 6 Te, Gd shares edges with 2 Gd and 4 Zn, and corners with 2 Gd (Gd–Te–Gd 143°). Through its 4 Te, Zn shares edges with 4 Gd, and corners with 2 Zn (Zn–Te–Zn 107°). That count leaves out Cs.", "The relaxed crystal is itself among the listed phases, one from the Materials Project, and the Materials Project or the COD lists a sample in its space group.", "Its band edges weren't searched for again with spin–orbit coupling, so its gap with that may be too wide."]}, "run_times": {"relaxation_and_ground_state": ["r²SCAN+rVV10 single point, 6 runs (12 atoms, spin-polarised): from 19 s (24 k-points, light settings) to 43 s (24 k-points) on 4 vCPUs, summing to 2.8 min.", "r²SCAN+rVV10 single point, 7 runs (24 atoms, spin-polarised, light settings): from 7 s (12 k-points) to 19 s (24 k-points) on 16 vCPUs (AMD EPYC), summing to 99 s.", "r²SCAN+rVV10 relaxation, 4 runs (spin-polarised): from 15 s (12 atoms, 24 k-points, 6 steps) to 51 s (12 atoms, 144 k-points, 3 steps) on 16 vCPUs, summing to 2.2 min.", "r²SCAN+rVV10 single point with band energies, 3 runs (24 atoms, spin-polarised): from 20 s (8 k-points, bands at 10 k-points) to 58 s (72 k-points, bands at 54 k-points) on 16 vCPUs (AMD EPYC), summing to 1.9 min.", "r²SCAN+rVV10+SOC single point with band energies (24 atoms, 8 k-points, bands at 10 k-points): 12 min on 16 vCPUs (Intel Xeon).", "Together these used 4.8 vCPU-hours."]}}